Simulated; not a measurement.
{"formula": "KHC4O4Cl2", "space_group": "P1", "property": "dielectric response", "method": {"name": "r²SCAN perturbation theory, at 0 K", "program": "dft"}, "notes": ["Any group that turns in the real crystal, and would add to the static permittivity, is held here in one orientation.", "The indices and the reflectance, at normal incidence, hold well below the gap and above the vibrations, and the polarisability is by Clausius and Mossotti's relation. A single permittivity is a mean over directions, and the single index and the reflectance follow from the mean electronic permittivity. The principal indices are listed lowest first, and the birefringence is their spread.", "Tensors have x along a and y in the plane of a and b, and a Born tensor is that of the atom at its site's listed position, with a row for each direction of the field. An element's sites are numbered in the structure's order.", "The listed frequencies are harmonic, at Γ and transverse, with each degenerate set given once. Stability away from Γ wasn't calculated.", "The static permittivity is for a cell that keeps its shape, so it leaves out any part from a piezoelectric strain.", "The remaining notes are on the crystal's structure and ground state.", "The gap in r²SCAN is typically 20 to 30% too narrow, by our tests."], "caution": "Some of these results are doubtful; see the notes after them.", "values": {"static_permittivity": 5.67, "electronic_permittivity": 2.66, "ionic_permittivity": 3.01, "refractive_index": 1.63, "principal_refractive_indices": [1.493, 1.647, 1.741], "birefringence": 0.247, "reflectance_below_the_gap": 0.057, "electronic_polarisability_Å3_per_formula_unit": 14.9, "static_permittivity_tensor": [[5.51, 0.61, -0.76], [0.61, 4.69, -0.91], [-0.76, -0.91, 6.81]], "electronic_permittivity_tensor": [[2.57, 0.12, -0.32], [0.12, 2.86, -0.1], [-0.32, -0.1, 2.54]], "born_charges_e": [{"site": "K1", "mean": 1.32, "tensor": [[1.2, 0.01, -0.05], [0, 1.48, 0.1], [-0.01, 0.04, 1.29]]}, {"site": "K2", "mean": 1.32, "tensor": [[1.23, 0, -0.06], [0.01, 1.46, 0.12], [-0.01, 0.07, 1.26]]}, {"site": "H1", "mean": 1.18, "tensor": [[1.99, -0.05, -1.23], [0.61, 0.16, -0.54], [-1.29, 0.03, 1.39]]}, {"site": "H2", "mean": 0.98, "tensor": [[0.57, 0.37, 0.67], [-0.04, 0.29, -0.22], [0.49, 0.61, 2.08]]}, {"site": "C1", "mean": 0.27, "tensor": [[0.74, 0.15, -0.71], [0.27, -0.37, -0.25], [-0.68, -0.11, 0.45]]}, {"site": "C2", "mean": 1.83, "tensor": [[1.91, 0.33, -1.15], [0.5, 2.05, -0.44], [-1.22, -0.36, 1.53]]}, {"site": "C3", "mean": 1.87, "tensor": [[1.15, -0.01, 0.92], [-0.24, 2.31, -0.05], [1.07, -0.32, 2.17]]}, {"site": "C4", "mean": 0.04, "tensor": [[-0.6, -0.26, 0.52], [-0.39, 1.11, 0.4], [0.49, 0.25, -0.4]]}, {"site": "C5", "mean": -0.1, "tensor": [[-0.75, -0.31, 0.62], [-0.51, 0.98, 0.48], [0.59, 0.28, -0.51]]}, {"site": "C6", "mean": 1.8, "tensor": [[1.06, -0.06, 1.03], [-0.31, 2.26, 0.01], [1.21, -0.26, 2.08]]}, {"site": "C7", "mean": 1.79, "tensor": [[1.74, 0.38, -1.09], [0.38, 2.21, -0.41], [-1.15, -0.51, 1.42]]}, {"site": "C8", "mean": 0.4, "tensor": [[0.84, 0.26, -0.78], [0.28, -0.19, -0.27], [-0.74, -0.23, 0.53]]}, {"site": "O1", "mean": -1.59, "tensor": [[-1.88, -0.54, 1.09], [-0.89, -1.45, 0.78], [1.15, 0.49, -1.44]]}, {"site": "O2", "mean": -1.19, "tensor": [[-1.09, 0.27, 0.42], [0.23, -1.53, -0.22], [0.44, -0.21, -0.96]]}, {"site": "O3", "mean": -1.31, "tensor": [[-0.95, -0.33, -0.56], [-0.12, -1.45, -0.35], [-0.49, -0.38, -1.54]]}, {"site": "O4", "mean": -1.46, "tensor": [[-0.94, 0.07, -0.72], [0.29, -1.25, 0.43], [-0.85, 0.3, -2.18]]}, {"site": "O5", "mean": -1.55, "tensor": [[-1.04, 0.13, -0.69], [0.35, -1.47, 0.41], [-0.81, 0.43, -2.12]]}, {"site": "O6", "mean": -1.38, "tensor": [[-1.02, -0.34, -0.61], [-0.11, -1.49, -0.36], [-0.58, -0.39, -1.64]]}, {"site": "O7", "mean": -1.27, "tensor": [[-1.11, 0.19, 0.39], [0.23, -1.72, -0.2], [0.41, -0.09, -0.97]]}, {"site": "O8", "mean": -1.63, "tensor": [[-1.81, -0.55, 0.99], [-0.81, -1.6, 0.77], [1.05, 0.56, -1.47]]}, {"site": "Cl1", "mean": -0.34, "tensor": [[-0.55, 0.13, 0.5], [-0.05, -0.02, 0.12], [0.45, -0.07, -0.44]]}, {"site": "Cl2", "mean": -0.32, "tensor": [[-0.52, 0.12, 0.48], [-0.08, -0.02, 0.13], [0.44, -0.09, -0.42]]}, {"site": "Cl3", "mean": -0.35, "tensor": [[-0.08, 0.04, 0.02], [0.21, -0.91, -0.22], [0.02, -0.04, -0.06]]}, {"site": "Cl4", "mean": -0.32, "tensor": [[-0.08, 0.01, 0.02], [0.2, -0.85, -0.21], [0.02, 0, -0.04]]}], "infrared_active_frequencies_cm-1": [41, 49, 66, 69, 77, 83, 92, 96, 99, 110, 110, 112, 121, 124, 127, 132, 145, 148, 156, 163, 185, 197, 209, 212, 221, 224, 254, 267, 277, 310, 340, 389, 392, 408, 438, 457, 508, 640, 648, 667, 699, 724, 733, 764, 780, 784, 790, 882, 891, 974, 982, 1080, 1087, 1102, 1191, 1233, 1328, 1352, 1373, 1449, 1492, 1553, 1595, 1615, 1639, 1681, 1720, 1885, 2087], "permittivity_that_each_adds": [0.16, 0.02, 0.01, 0.01, 0.02, 0.01, 0.08, 0.25, 0.07, 0.23, 0.05, 0.07, 0.12, 0.02, 0.23, 0.04, 0.16, 0.03, 0.07, 0.02, 0.03, 0.02, 0.02, 0.01, 0.01, 0.07, 0.05, 0.06, 0.03, 0.0, 0.17, 0.01, 0.01, 0.0, 0.02, 0.04, 0.11, 0.02, 0.0, 0.06, 0.0, 0.03, 0.01, 0.01, 0.0, 0.01, 0.0, 0.01, 0.0, 0.0, 0.0, 0.0, 0.0, 0.03, 0.05, 0.18, 0.03, 0.0, 0.01, 0.04, 0.03, 0.01, 0.0, 0.0, 0.02, 0.0, 0.01, 0.05, 0.03], "other_optical_frequencies_cm-1": [], "highest_polar_longitudinal_frequency_cm-1": 2132}, "structure": {"cell": {"a": 5.086, "b": 7.863, "c": 8.936, "alpha": 81.29, "beta": 84.57, "gamma": 89.57}, "sites": [["K", "1a", 0, 0, 0], ["K", "1a", 0.3991, 0.3066, 0.7583], ["H", "1a", 0.2245, 0.6564, 0.8742], ["H", "1a", 0.6985, 0.1508, 0.3627], ["C", "1a", 0.5009, 0.387, 0.1943], ["C", "1a", 0.5196, 0.7957, 0.7498], ["C", "1a", 0.5527, 0.2074, 0.1601], ["C", "1a", 0.6453, 0.5259, 0.1319], ["C", "1a", 0.756, 0.7854, 0.6394], ["C", "1a", 0.8463, 0.1087, 0.6036], ["C", "1a", 0.8855, 0.5167, 0.0202], ["C", "1a", 0.8986, 0.9252, 0.5756], ["O", "1a", 0.4034, 0.6479, 0.7989], ["O", "1a", 0.4471, 0.9336, 0.7876], ["O", "1a", 0.4712, 0.1573, 0.05], ["O", "1a", 0.6738, 0.1043, 0.2592], ["O", "1a", 0.7247, 0.2031, 0.5053], ["O", "1a", 0.9336, 0.1563, 0.7153], ["O", "1a", 0.9537, 0.3736, 0.9892], ["O", "1a", 0.9973, 0.6607, 0.9678], ["Cl", "1a", 0.1684, 0.9119, 0.4482], ["Cl", "1a", 0.2301, 0.3946, 0.3223], ["Cl", "1a", 0.5629, 0.7249, 0.1795], ["Cl", "1a", 0.8376, 0.5851, 0.5934]], "relaxed_in": "r²SCAN", "starting_structure": "a measured one from the Crystallography Open Database"}, "ground_state": {"method": "r²SCAN", "program": "dft", "energy_above_hull_meV_per_atom": 246, "magnetic_order": "none"}, "notes_on_the_results": {"notes": ["Of the 3.01 that the ions add to the mean permittivity, 0.25 comes from the vibration at 96 cm⁻¹ (kinetic energy 54% O, 21% Cl and 17% K). The lowest vibration that adds 0.1 or more is at 41 cm⁻¹ (53% Cl, 21% O and 18% K), and adds 0.16. The polar vibrations' mean frequency, weighted by what each adds and taken over inverse squares, is 113 cm⁻¹.", "The lowest optical vibration's kinetic energy is 53% Cl, 21% O and 18% K, and the highest one's 82% H and 12% O.", "A proton lies in a short hydrogen bond, which harmonic vibrations describe poorly."], "on_the_method": {"known_error": "In our tests against measurements, in r²SCAN, electronic permittivities of main-group and closed-shell compounds were typically 4% too high (65 crystals), and static ones under 20 were 4% off (85, mostly measured at room temperature), but no tested crystal was molecular or hydrogen-bonded."}}, "run_times": {"this_property": ["r²SCAN DFPT Γ-point phonons, permittivity and Born charges with their ground state (24 atoms, 30 k-points, further k-points of its own for the field's response): 85 s on 16 vCPUs (AMD EPYC)."]}}